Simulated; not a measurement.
{"formula": "RbCr4O8", "space_group": "I4/m", "property": "plasma frequency and Fermi velocity", "method": {"name": "r²SCAN+U (U = 1 eV on Cr)", "program": "The DFT code and BoltzTraP2 26.3.1", "known_error": "In our tests on 28 metals, its plasma frequencies missed the measured ones by 13% in the median and were mostly too high, most of all in the magnets Fe and FeSn, at 1.7 and 2.6 times the measured."}, "notes": ["BoltzTraP2 interpolated the bands from 1037 irreducible k-points. The sums over the Fermi surface are at 300 K, without spin–orbit coupling. The plasma frequency is Drude's, unscreened. All electrons are taken to have one mean free path λ, which isn't calculated. Correlations that make electrons heavier are left out.", "These figures depend on the U, and this method can leave a real Mott insulator metallic.", "These are the figures of the magnetic order that is given, and can change much with that order.", "The remaining notes are on the crystal's structure and ground state.", "r²SCAN+U can choose the wrong magnetic order, or give one to a crystal that really has none."], "caution": "Some of these results are doubtful; see the notes after them.", "values": {"plasma_frequency_eV": 0.76, "rms_fermi_velocity_1e5_m_per_s": 1.08, "resistivity_times_mean_free_path_1e-16_ohm_m2": 102, "lowest_plasma_frequency_eV": 0.62, "highest_plasma_frequency_eV": 0.97, "resistivity_times_mean_free_path_along_best_axis_1e-16_ohm_m2": 67.1, "resistivity_times_mean_free_path_along_worst_axis_1e-16_ohm_m2": 137, "spin_polarisation_of_current_percent": 100}, "structure": {"cell": {"a": 9.82, "c": 2.963}, "sites": [["Rb", "2a", 0, 0, 0], ["Cr", "8h", 0.1533, 0.3375, 0], ["O", "8h", 0.0385, 0.663, 0], ["O", "8h", 0.2947, 0.6556, 0]], "relaxed_in": "r²SCAN+U (U = 1 eV on Cr)", "starting_structure": "a measured one from the Crystallography Open Database"}, "ground_state": {"method": "r²SCAN+U", "program": "dft", "energy_above_hull_meV_per_atom": 19, "magnetic_order": "ferromagnetic"}, "notes_on_the_results": {"notes": ["The plasma frequency is 0.62 eV in the ab plane and 0.97 along c, with a root mean square of 0.76.", "The resistivity times λ is 137 × 10⁻¹⁶ Ω m² in the ab plane and 67.1 along c, with a harmonic mean of 102.", "The mean plasma frequency is 0.76 eV for the majority spin and 0.00 eV for the minority spin, which add in squares. In these sums the two spins have 0.21 and 0.00 states per eV and atom. With one relaxation time, the current's spin polarisation is 100%, in favour of the majority spin.", "In this method it has few carriers, whose number rests on a slight overlap of the bands, so these figures are only rough.", "The remaining notes are on the crystal's structure and ground state.", "The crystal's relaxation began in space group C2/m with 13 atoms in the primitive cell, and ended within 0.03 Å of the higher symmetry of space group I4/m.", "The crystal comes out as a metal with its U, which suits insulators: a U favours moments, and an order of charges or orbitals that would open a gap can be missed."]}, "run_times": {"this_property": ["r²SCAN+U single point with band energies, 6 runs (13 atoms, 640 k-points, spin-polarised): from 24 s (bands at 157 k-points) to 45 s (bands at 320 k-points) on 16 vCPUs (AMD EPYC), summing to 3.4 min.", "BoltzTraP2, band interpolation and Boltzmann transport, 3 runs (13 atoms, 4 bands): from 4 s (157 irreducible k-points) to 7 s (1,037 irreducible k-points) on 4 vCPUs (AMD EPYC), summing to 15 s.", "Together these used 56 vCPU-minutes."]}}